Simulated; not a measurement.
{"formula": "NdP3O9", "space_group": "C222_1", "property": "lattice thermal conductivity", "of": {"temperature_K": 300}, "method": {"name": "the phonons' Boltzmann equation with three-phonon, four-phonon and isotope scattering, and wave-like tunnelling between branches, on forces from r²SCAN", "program": "Our DFT code, phono3py 4.13 and FourPhonon 1.3, with our own scripts for the force constants", "known_error": "In our tests near 300 K, some in PBEsol, crystals that were too anharmonic for this method or had imaginary modes came out at 0.3 to 4 times the measured value."}, "notes": ["An element's sites are numbered in the order in which the structure lists them.", "Wavevectors q are in the reciprocal axes of the conventional cell. After ≡ comes the shortest equivalent one.", "Our tests of these vibrations against measurement had no crystal with a partly filled 4f shell in the core.", "The remaining notes are on the crystal's structure and ground state.", "Nd is calculated as trivalent, with its 4f electrons held in the core, so their moment and levels are left out. Its PAW file is pslibrary's, regenerated with an added f projector that was set by agreement with VASP.", "The gap in r²SCAN is usually too narrow, but the 4f levels that are left out, above all Pr's and Tb's, can really lie inside a wide gap, and make the real one narrower still."], "caution": "Some of these results are doubtful; see the notes after them.", "structure": {"cell": {"a": 8.556, "b": 11.214, "c": 7.319}, "sites": [["Nd", "4a", 0.1235, 0, 0], ["P", "4a", 0.7485, 0, 0], ["P", "8c", 0.01, 0.3254, 0.4535], ["O", "4b", 0, 0.3763, 0.25], ["O", "8c", 0.0202, 0.1957, 0.0404], ["O", "8c", 0.1384, 0.3911, 0.9564], ["O", "8c", 0.1531, 0.02, 0.6677], ["O", "8c", 0.1546, 0.3732, 0.5374]], "relaxed_in": "r²SCAN", "starting_structure": "a measured one from the Crystallography Open Database"}, "values": {"conductivity_W_per_m_K": null}, "ground_state": {"method": "r²SCAN", "program": "our DFT code", "energy_above_hull_meV_per_atom": 0, "magnetic_order_without_4f_moments": "none"}, "notes_on_the_results": {"notes": ["The conductivity isn't settled, since the calculation gives its phonons a mean width of 8.9% of their frequencies, which is too wide for the method, whose limit is 8%. That width may be the method's error, since the crystal has stiff bonds, with phonons up to 1367 cm⁻¹, and where such bonds swing, as in a molecular ion, this method can overstate four-phonon scattering. Without four-phonon scattering, whose calculated rates are unsure once they are so high, the mean width would be 2.8%. The fitted force constants give no imaginary phonon.", "The solution itself came to 0.84 W/(m K), as a mean over directions. That and the figures below may be far off, and count as no values. In our tests, crystals that were too anharmonic mostly came out at 0.4 to 0.9 times their measured conductivities, but CuI at 4 times. The force constants were fitted to the forces in 70 randomly displaced supercells, with Born charges found by perturbation theory in our DFT code with r²SCAN.", "By direction, the solution came to 0.80 W/(m K) along a, 0.91 along b and 0.79 along c.", "The heat capacity is 1.95 MJ/(m³ K). In displacements as large as classical thermal motion's, the cubic forces are 14% of the harmonic ones. The strongest bonds set that figure, which says little of a loosely held atom. Over all the modes, most of which carry little heat, the phonons' widths are on average 8.9% of their frequencies, and would be 2.8% without four-phonon scattering. Four-phonon collisions make 49% of the scattering of those that carry the heat.", "Half of the heat is carried by phonons below 84 cm⁻¹, and nine tenths below 510, in a spectrum that reaches 1367 and whose widest gap runs from 804 to 941. Half is carried by free paths of over 1.2 nm, in modes that hold 4.2% of the heat capacity. Half is carried by phonons that are faster than 1.7 km/s, and half by those that live longer than 0.74 ps. These medians follow whichever modes still carry the heat, so more scattering can raise them.", "By frequency, in steps of 100 cm⁻¹ from zero, the shares of the heat are 57, 16, 6, 5, 5, 4, 0 and 3%, with 3% above 800. By branch, counted from the lowest at each wavevector, the first 6 carry 14, 13, 12, 3, 4 and 4%, and the other 72 together 51%.", "These are the 8 modes with the largest shares of the heat on this mesh of 210 wavevectors, each with its number of equivalent wavevectors, its frequency, speed and lifetime, and their joint share: branch 2 at q = (0, 1/3, 1/7), ×4, 40 cm⁻¹, 4.2 km/s, 2.9 ps, 5.1%; branch 3 at q = (1/5, 0, 1/7), ×4, 40 cm⁻¹, 3.5 km/s, 4.0 ps, 3.9%; branch 3 at q = (0, 0, 1/7), ×2, 39 cm⁻¹, 5.1 km/s, 2.8 ps, 2.7%; branch 1 at q = (0, 1/3, 1/7), ×4, 35 cm⁻¹, 3.1 km/s, 2.8 ps, 2.7%; branch 2 at q = (0, 1/3, 0), ×2, 31 cm⁻¹, 3.5 km/s, 2.9 ps, 2.3%; branch 1 at q = (0, 2/3, 1/7), ×4, 44 cm⁻¹, 3.0 km/s, 3.9 ps, 2.3%; branch 1 at q = (0, 1/3, 0), ×2, 18 cm⁻¹, 1.6 km/s, 12 ps, 2.1%; branch 2 at q = (1/5, 1/3, 0), ×4, 41 cm⁻¹, 2.6 km/s, 1.8 ps, 1.2%. The modes nearest Γ also stand for the longer waves that the mesh misses, so their shares, and those of the lowest frequencies, depend on the mesh. The four-phonon rates are sampled at random, so the lifetime and share of a mode that is scattered mostly that way can be far off.", "It would be 104% higher without four-phonon scattering, the same with one isotope of each element, and 1% lower by relaxation times, which treat every collision as resisting the flow. The rise without four-phonon scattering is more than those collisions' share suggests, partly since it rests on modes with little other scattering, which are sampled coarsely. Tunnelling between modes gives 51% of it, or 0.43 W/(m K), which is left out of the shares of the heat above. Our own correction for the longest sound waves, which phono3py's mesh samples poorly, gives 5% of the conductivity. In grains of 100 nm, whose walls scatter every phonon, it is 0.82 W/(m K), or 98% as much. That includes 0.43 W/(m K) of tunnelling, which was calculated again with the walls' scattering added to the modes' widths. Of the heat in those grains, tunnelling aside, half is carried below 86 cm⁻¹ and nine tenths below 515, and the lowest three branches carry 37%. With tunnelling, the conductivity within such a grain is 0.79 W/(m K) along a, 0.90 along b and 0.77 along c. Tunnelling isn't calculated again for the mean values without four-phonon scattering and with one isotope of each element, but is held at 0.43 W/(m K).", "By the fitted force constants, the lowest optical mode at Γ is 42 cm⁻¹, moving the atoms mostly along b, with 47% of its kinetic energy on O (15% on O5 and 13% on O2), 32% on Nd and 21% on P (12% on P2); and the lowest mode of the waves that double the cell, at the zone-boundary point q = (1, 0, 0) ≡ (0, 1, 0), is 35 cm⁻¹, moving the atoms mostly along c, with 44% of its kinetic energy on O (13% on O5 and 11% on O2), 28% on Nd and 28% on P (22% on P2). Under 40 cm⁻¹ the fit can be off by tens of cm⁻¹, and can hide a weak instability. A mode can be low because its atoms are heavy, so these shares needn't show which atom is held most loosely.", "At 300 K its phonons are strongly damped. Heat then also shifts their frequencies, which is left out, and can change the value by a third or more. The widths and the four-phonon share may be too high, and the conductivity too low, since the crystal has stiff bonds, with phonons up to 1367 cm⁻¹, and where such bonds swing, as in a molecular ion, this method can overstate four-phonon scattering. The 4f levels of Nd, which scatter phonons and hold heat in a real crystal, are left out.", "A separate calculation of its harmonic spectrum, by frozen waves, found no imaginary mode at its own wavevectors.", "The remaining notes are on the crystal's structure and ground state.", "Learned potentials relaxed some other structures of this formula and put them higher, and DFT didn't calculate them, so one may still be lower."]}, "run_times": {"this_property": ["Drawing of randomly displaced supercells: 3 s on 4 vCPUs (Intel Xeon).", "Our DFT code, r²SCAN single point, 74 runs: from 8 s (78 atoms, 4 k-points) to 46 s (130 atoms, 2×2×2 k-mesh) on 16 vCPUs (AMD EPYC), summing to 21 min.", "Our DFT code, r²SCAN DFPT permittivity and Born charges with their ground state (26 atoms, 32 k-points): 2.1 min on 16 vCPUs (AMD EPYC).", "phono3py and FourPhonon, phonon Boltzmann transport with three-phonon scattering and randomly sampled four-phonon processes, after a fit of force constants to given forces (26 atoms, 210 three-phonon q-points): 6.6 min on 16 vCPUs (Intel Xeon).", "Together these used 8.0 vCPU-hours."]}}